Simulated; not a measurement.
{"formula": "Fe2VCl8", "space_group": "C2/m", "property": "band gap", "method": {"name": "HSE06, without phonons or spin–orbit coupling", "program": "dft", "known_error": "In our tests on 44 magnetic insulators of 3d metals, HSE06 missed the measured gap, mostly an edge of absorption, by 0.7 eV on average, and was usually too wide."}, "notes": ["Whether the gap is direct is judged in the zone of the magnetic cell, which is twice as large as the crystal's primitive cell and folds its bands.", "HSE06 can hold up moments and open a false gap in a compound that is really a metal, as many with one d electron or a mixed valence are.", "The remaining notes are on the crystal's structure and ground state.", "r²SCAN+U+rVV10 can choose the wrong magnetic order, or give one to a crystal that really has none."], "caution": "The crystal's structure or ground state is in some doubt; see the notes after the results.", "values": {"band_gap_eV": 1.91, "gap_type": "direct", "least_direct_gap_eV": 1.91, "sizes_of_the_largest_moments_within_atomic_spheres_μB": {"Fe": 3.85, "V": 2.3, "Cl": 0.19}}, "structure": {"cell": {"a": 12.628, "b": 7.36, "c": 5.892, "beta": 92.38}, "sites": [["Fe", "4i", 0.1695, 0, 0.6233], ["V", "2a", 0, 0, 0], ["Cl", "4i", 0.1641, 0, 0.2418], ["Cl", "4i", 0.3348, 0, 0.7269], ["Cl", "8j", 0.0796, 0.2344, 0.7653]], "relaxed_in": "r²SCAN+U+rVV10 (U = 2.5 eV on Fe and 1 eV on V)", "starting_structure": "a calculated one from the Alexandria database"}, "ground_state": {"method": "r²SCAN+U+rVV10", "program": "dft", "energy_above_hull_meV_per_atom": 87, "band_gap_eV": 1.06, "magnetic_order": "antiferromagnetic"}, "notes_on_the_results": {"notes": ["The remaining notes are on the crystal's structure and ground state.", "The crystal's relaxation moved far from the starting structure."]}, "run_times": {"this_property": ["HSE06 single point with band energies (22 atoms, 18 k-points, bands at 6 k-points, spin-polarised): 97 s on 16 vCPUs (Intel Xeon)."]}}